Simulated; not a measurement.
{"formula": "LaInOSe2", "space_group": "P4/nmm", "property": "electronic permittivity and Born charges", "method": {"name": "HSE06 perturbation theory, with the ions held, on the structure from r²SCAN", "program": "dft", "known_error": "In our tests of HSE06 on 19 crystals without moments, the electronic permittivity was typically 2% from the measured one, and at worst 35% too low."}, "notes": ["The indices and the reflectance, at normal incidence, hold well below the gap and above the vibrations, and the polarisability is by Clausius and Mossotti's relation. A single permittivity is a mean over directions, and the single index and the reflectance follow from the mean electronic permittivity. The principal indices are listed lowest first, and the birefringence is their spread.", "Tensors have x along a and y in the plane of a and b, and a Born tensor is that of the atom at its site's listed position, with a row for each direction of the field. An element's sites are numbered in the structure's order.", "The remaining notes are on the crystal's structure and ground state.", "The gap in r²SCAN is typically 20 to 30% too narrow, by our tests."], "caution": "Some of these results are doubtful; see the notes after them.", "values": {"electronic_permittivity": 7.19, "refractive_index": 2.68, "principal_refractive_indices": [2.639, 2.703, 2.703], "birefringence": 0.065, "reflectance_below_the_gap": 0.209, "electronic_polarisability_Å3_per_formula_unit": 18.5, "electronic_permittivity_tensor": [[7.31, 0, 0], [0, 7.31, 0], [0, 0, 6.96]], "born_charges_e": [{"site": "La", "mean": 4.67, "tensor": [[4.49, 0, 0], [0, 4.49, 0], [0, 0, 5.03]]}, {"site": "In", "mean": 3.72, "tensor": [[4.36, 0, 0], [0, 4.36, 0], [0, 0, 2.43]]}, {"site": "O", "mean": -3.38, "tensor": [[-3.11, 0, 0], [0, -3.11, 0], [0, 0, -3.91]]}, {"site": "Se1", "mean": -2.9, "tensor": [[-3.66, 0, 0], [0, -3.66, 0], [0, 0, -1.37]]}, {"site": "Se2", "mean": -2.12, "tensor": [[-2.08, 0, 0], [0, -2.08, 0], [0, 0, -2.18]]}]}, "structure": {"origin_choice": 2, "cell": {"a": 4.134, "c": 13.49}, "sites": [["La", "2c", 0.25, 0.25, 0.0901], ["In", "2c", 0.25, 0.25, 0.6085], ["O", "2a", 0.75, 0.25, 0], ["Se", "2c", 0.25, 0.25, 0.4129], ["Se", "2c", 0.25, 0.25, 0.7944]], "relaxed_in": "r²SCAN", "starting_structure": "a calculated one, made by putting other elements into a structure from the Materials Project or the Crystallography Open Database and relaxing it with the learned potential PET-OMat"}, "ground_state": {"method": "r²SCAN", "program": "dft", "energy_above_hull_meV_per_atom": 0, "magnetic_order": "none"}, "notes_on_the_results": {"notes": ["Those differ slightly, which adds to the error of any difference between the runs, and can by itself fail a check.", "The field's first k-mesh was too coarse, so HSE06's response is from a finer one.", "Where the gap without exact exchange is narrow or closed, as it is here, HSE06's electronic permittivity can be far off.", "The structure's stability wasn't tested in HSE06. In r²SCAN a vibration at Γ is imaginary, at 45i cm⁻¹."]}, "run_times": {"this_property": ["HSE06 single point (10 atoms, 32 k-points): 13 s on 16 vCPUs (AMD EPYC).", "HSE06 DFPT permittivity and Born charges with their ground state (10 atoms, 32 k-points): 5.5 min on 16 vCPUs (AMD EPYC).", "r²SCAN DFPT permittivity and Born charges with their ground state (10 atoms, 32 k-points): 66 s on 4 vCPUs (AMD EPYC).", "r²SCAN DFPT permittivity and Born charges with their ground state (10 atoms, 128 k-points, further k-points of its own for the field's response): 22 s on 16 vCPUs (AMD EPYC).", "HSE06 DFPT permittivity and Born charges with their ground state (10 atoms, 144 k-points, further k-points of its own for the field's response): 2.5 min on 32 vCPUs (Intel Xeon).", "Together these used 3.0 vCPU-hours."]}}